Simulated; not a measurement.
{"formula": "Ba3In2O5F2", "space_group": "I4/mmm", "property": "Seebeck coefficient against doping and temperature", "of": {"carriers": "electrons"}, "method": {"name": "Boltzmann equation at a constant relaxation time, on HSE06's bands with spin–orbit coupling, as our own script fitted them to its levels and r²SCAN's", "program": "The DFT code and BoltzTraP2 26.3.1", "known_error": "In our only tests with gaps over 1 eV in r²SCAN, on three oxides and TiCoSb, whose gaps reach 2.2 eV, it fell short of all 14 measured coefficients, typically by a third. Our checks add no k-points between the lines that a note describes, so a value can occasionally be off by several times what they show, above all where many bands cross near an edge, as in a supercell."}, "notes": ["Each mass is that of one parabolic band with as many electrons and the same conductivity or Seebeck coefficient.", "The values without an axis are for grains of all orientations side by side.", "While one sign of carrier conducts, the coefficient depends on how the relaxation time changes with energy, and not on its length. The second set of values has scattering in proportion to the density of states, which in doped crystals missed measurements by more, nearly always falling short, and sometimes had the wrong sign.", "The highest power factor is sought among the dopings of 10¹⁷ to 10²¹ per cm³ that give the coefficient the carriers' own sign, and leave the Fermi level within 0.5 eV of the gap.", "Doping only moves the Fermi level in the static crystal's bands, which is crude at 10²¹ per cm³. Phonon drag and polarons are left out, and whether the crystal can be so doped or so heated isn't calculated.", "The remaining notes are on the crystal's structure and ground state.", "The gap of an oxide of Zn, Cd, In or tetravalent Sn in r²SCAN is often half the real one."], "caution": "Some of these results are doubtful; see the notes after them.", "structure": {"cell": {"a": 4.2, "c": 22.729}, "sites": [["Ba", "2a", 0, 0, 0], ["Ba", "4e", 0, 0, 0.1765], ["In", "4e", 0, 0, 0.4082], ["O", "2b", 0, 0, 0.5], ["O", "8g", 0, 0.5, 0.1039], ["F", "4e", 0, 0, 0.296]], "relaxed_in": "r²SCAN", "starting_structure": "a calculated one from the Materials Project"}, "values": {"net_doping_per_cm3": [1e+18, 1e+19, 1e+20, 1e+21], "seebeck_coefficient_microvolt_per_K": {"300 K": [-377, -190, -61, null], "600 K": [-471, -277, -108, null], "900 K": [-522, -326, -143, null]}, "seebeck_coefficient_with_scattering_by_density_of_states_microvolt_per_K": {"300 K": [-326, -143, -41, null], "600 K": [-418, -226, -83, null], "900 K": [-477, -283, -119, null]}, "seebeck_coefficient_by_axis_microvolt_per_K": {"a": {"300 K": [-379, -192, -65, null], "600 K": [-476, -282, -112, null], "900 K": [-528, -331, -147, null]}, "c": {"300 K": [-361, -172, -17, null], "600 K": [-429, -232, -47, null], "900 K": [-464, -266, -72, null]}}, "conductivity_over_relaxation_time_1e18_per_ohm_m_s": {"300 K": [0.079, 0.78, 7.0, null], "600 K": [0.075, 0.74, 6.9, null], "900 K": [0.071, 0.71, 6.7, null]}, "conductivity_over_relaxation_time_by_axis_1e18_per_ohm_m_s": {"a": {"300 K": [0.1, 1.0, 9.8, null], "600 K": [0.1, 1.0, 9.7, null], "900 K": [0.098, 0.98, 9.5, null]}, "c": {"300 K": [0.03, 0.28, 1.5, null], "600 K": [0.022, 0.21, 1.3, null], "900 K": [0.017, 0.16, 1.1, null]}}, "fermi_level_above_the_conduction_band_bottom_eV": {"300 K": [-0.05, 0.03, 0.18, null], "600 K": [-0.15, -0.02, 0.16, null], "900 K": [-0.28, -0.09, 0.14, null]}, "conductivity_mass_in_electron_masses": {"300 K": [0.36, 0.36, 0.4, null], "600 K": [0.38, 0.38, 0.41, null], "900 K": [0.4, 0.4, 0.42, null]}, "seebeck_mass_in_electron_masses": {"300 K": [0.4, 0.41, 0.45, null], "600 K": [0.42, 0.42, 0.43, null], "900 K": [0.42, 0.42, 0.41, null]}, "highest_power_factor_over_relaxation_time_1e10_W_per_m_K2_s": {"300 K": 3.1, "600 K": 8.5, "900 K": 14}, "doping_at_that_power_factor_per_cm3": {"300 K": 3e+19, "600 K": 6e+19, "900 K": 9e+19}, "seebeck_coefficient_at_that_power_factor_microvolt_per_K": {"300 K": -123, "600 K": -141, "900 K": -154}, "gap_of_these_bands_eV": 3.22}, "ground_state": {"method": "r²SCAN", "program": "dft", "energy_above_hull_meV_per_atom": 10, "magnetic_order": "none"}, "notes_on_the_results": {"notes": ["The bands are r²SCAN's, corrected by a fit to HSE06's own levels at 37 k-points. Near the edges the fit misses a point that is left out of it by about 1 meV, on average.", "The bands have a gap of 3.22 eV, against a gap of 2.42 eV in r²SCAN with spin–orbit coupling.", "Within 0.3 eV of their bottom, the conduction bands have minima at Γ (one valley).", "The sums count the calculated bands' states within 1.2 eV of the band edges, with BoltzTraP2's limit on the Fermi function's argument (fd._FD_XMAX) set to 60. For the second set, our script finds the mean squared velocity at each energy in bins of 0.005 meV, on up to eight randomly shifted k-meshes.", "BoltzTraP2 interpolated the bands from 215 k-points that symmetry leaves distinct, and misses further points near the edges by about 1 meV. The crystal's lattice planes lie up to 11.4 Å apart, so each k-point near a band edge was put on a line of 12 across the zone, at right angles to those planes. As a check, the sums were repeated with lines of half as many, and with a Fourier series that is smoother from one line to the next, each time with other random shifts. That changes the given tables of Seebeck coefficients and conductivities by 1% or less, with a coefficient's size taken as at least 86 μV/K and at most 500.", "A null Seebeck coefficient at one doping is where the Fermi level would lie over 0.5 eV beyond the gap, which wasn't calculated."]}, "run_times": {"this_property": ["r²SCAN+SOC single point with band energies, 5 runs (12 atoms, 49 k-points): from 9 s (bands at 17 k-points) to 39 s (bands at 96 k-points) on 16 vCPUs, summing to 1.7 min.", "r²SCAN+SOC single point with band energies (12 atoms, 49 k-points, bands at 6 k-points): 22 s on 4 vCPUs (AMD EPYC).", "Gaussian-process model of a hybrid's correction to the bands, 3 runs: 1 s each on 4 vCPUs (Intel Xeon), summing to 3 s.", "HSE06+SOC single point with band energies, 2 runs (12 atoms, 25 k-points, light settings): 93 s (bands at 13 k-points) and 2.6 min (bands at 18 k-points) on 16 vCPUs (AMD EPYC).", "BoltzTraP2, band interpolation and Boltzmann transport, 3 runs (12 atoms, 8 bands): from 16 s (162 irreducible k-points) to 18 s (215 irreducible k-points) on 4 vCPUs (AMD EPYC), summing to 50 s.", "BoltzTraP2, band interpolation and search for valleys (12 atoms, 8 bands, 125 irreducible k-points): 4 s on 4 vCPUs (AMD EPYC).", "Together these used 98 vCPU-minutes."]}}